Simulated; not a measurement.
{"formula": "Tb2Mg3Ni2", "space_group": "Cmmm", "property": "plasma frequency and Fermi velocity", "method": {"name": "r²SCAN", "program": "Our DFT code and BoltzTraP2 26.3.1", "known_error": "In our tests on 28 metals, its plasma frequencies missed the measured ones by 13% in the median and were mostly too high, most of all in the magnets Fe and FeSn, at 1.7 and 2.6 times the measured."}, "notes": ["BoltzTraP2 interpolated the bands from 1656 irreducible k-points. The sums over the Fermi surface are at 300 K, without spin–orbit coupling. The plasma frequency is Drude's, unscreened. All electrons are taken to have one mean free path λ, which isn't calculated. Correlations that make electrons heavier are left out.", "The remaining notes are on the crystal's structure and ground state.", "Tb is calculated as trivalent, with its 4f electrons held in the core, so their moment and levels are left out. Its PAW file is pslibrary's, regenerated with an added f projector that was set by agreement with VASP."], "structure": {"cell": {"a": 3.93, "b": 21.262, "c": 3.592}, "sites": [["Tb", "4i", 0, 0.1774, 0], ["Mg", "2a", 0, 0, 0], ["Mg", "4j", 0, 0.4198, 0.5], ["Ni", "4j", 0, 0.2862, 0.5]], "relaxed_in": "r²SCAN", "starting_structure": "a measured one from the Crystallography Open Database"}, "values": {"plasma_frequency_eV": 4.25, "rms_fermi_velocity_1e5_m_per_s": 4.89, "resistivity_times_mean_free_path_1e-16_ohm_m2": 14.5, "lowest_plasma_frequency_eV": 3.69, "highest_plasma_frequency_eV": 4.71, "resistivity_times_mean_free_path_along_best_axis_1e-16_ohm_m2": 12.3, "resistivity_times_mean_free_path_along_worst_axis_1e-16_ohm_m2": 16.3}, "ground_state": {"method": "r²SCAN", "program": "our DFT code", "energy_above_hull_meV_per_atom": 0, "magnetic_order_without_4f_moments": "none"}, "notes_on_the_results": {"notes": ["The plasma frequency is 4.71 eV along a, 4.28 along c and 3.69 along b, with a root mean square of 4.25. On their own k-mesh, these sums have 0.62 states per eV and atom at the Fermi level.", "The resistivity times λ is 12.3 × 10⁻¹⁶ Ω m² along a, 15.6 along b and 16.3 along c, with a harmonic mean of 14.5."]}, "run_times": {"this_property": ["Our DFT code, r²SCAN single point with band energies (7 atoms, 280 k-points, bands at 102 k-points): 19 s on 4 vCPUs (AMD EPYC).", "Our DFT code, r²SCAN single point with band energies, 6 runs (7 atoms, 280 k-points): from 9 s (bands at 265 k-points) to 20 s (bands at 320 k-points) on 16 vCPUs (AMD EPYC), summing to 80 s.", "BoltzTraP2, band interpolation and Boltzmann transport, 4 runs (7 atoms, 6 bands): from 7 s (102 irreducible k-points) to 25 s (1,656 irreducible k-points) on 4 vCPUs (AMD EPYC), summing to 51 s.", "Together these used 26 vCPU-minutes."]}}